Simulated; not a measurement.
{"formula": "Zr3TiTe4", "space_group": "Pmn2_1", "property": "orbital make-up of the electronic states", "method": {"name": "r²SCAN, with Löwdin's projections of the states", "program": "our DFT code", "known_error": "In our tests on 61 crystals, our DFT code and VASP agreed within 0.05 eV on a centre and 1 point on a share nine times in ten, but another choice of orbitals often changes a share by 10 to 60% of itself, and typically moves a centre by 0.1 eV, or by 0.3 for an early metal's d and 0.7 for a metal's p."}, "notes": ["Our DFT code projects the states on free atoms' orbitals, made orthogonal by Löwdin's method, and our own script averages over energy, so counts and shares are approximate.", "A shell's centre is the mean energy of the middle 80% of its filled states, over all its element's atoms, and its marks are the means around their 10% and 90% points. Its count includes its share of the bonds, so a formally empty shell has one too.", "Energies are from the Fermi level, and states are counted down to −17 eV. A shell may have gaps between its marks, so its centre is a mean and needn't be a level. Weight in a distant band can pull a mark far out, and the centre too.", "Densities of states are of both spins, and are converged to about 5%, except beside narrow peaks and in dips. Those at the Fermi level are averaged over about 0.1 eV, so beside a steep edge they take in its tail.", "The rest of the states lies in shells that aren't named, such as most elements' outer s, or in no orbital, as between the atoms. Most metals' empty p shells aren't projected on, so their neighbours' counts and shares take in part of that weight.", "These states are calculated without spin–orbit coupling, which would split Te 5p.", "The remaining notes are on the crystal's structure and ground state.", "r²SCAN can give a metal moments that are too large, or that the real one lacks, and can choose the wrong order."], "structure": {"cell": {"a": 7.667, "b": 6.938, "c": 7.293}, "sites": [["Zr", "2a", 0, 0.064, 0], ["Zr", "4b", 0.2441, 0.4392, 0.017], ["Ti", "2a", 0, 0.9363, 0.5001], ["Te", "2a", 0, 0.3225, 0.3079], ["Te", "2a", 0, 0.6783, 0.7956], ["Te", "4b", 0.2481, 0.8313, 0.2196]], "relaxed_in": "r²SCAN", "starting_structure": "a calculated one from the Alexandria database"}, "values": {"filled_shells": {"Zr 4d": {"electrons_per_atom": 3.3, "centre_eV": -2.41, "lower_mark_eV": -7.1, "upper_mark_eV": -0.5}, "Ti 3d": {"electrons_per_atom": 3.0, "centre_eV": -1.7, "lower_mark_eV": -4.9, "upper_mark_eV": -0.4}, "Te 5s": {"electrons_per_atom": 1.7, "centre_eV": -12.48, "lower_mark_eV": -13.2, "upper_mark_eV": -11.1}, "Te 5p": {"electrons_per_atom": 4.4, "centre_eV": -4.24, "lower_mark_eV": -5.9, "upper_mark_eV": -2.6}}, "states_at_the_fermi_level_per_eV_per_atom": 0.3, "mean_states_per_eV_per_atom_in_ranges_from_the_fermi_level": {"−1.5 to 0 eV": 0.66, "−0.3 to 0 eV": 0.26, "0 to 0.3 eV": 0.56, "0 to 1.5 eV": 0.82}, "shares_at_the_fermi_level_percent": {"Zr 4d": 62, "Ti 3d": 23, "Te 5p": 8, "Te 5s": 1, "the rest": 6}, "states_at_the_fermi_level_per_eV_per_atom_of_its_element": {"Zr 4d": 0.5, "Ti 3d": 0.56, "Te 5s": 0.005, "Te 5p": 0.046}}, "ground_state": {"method": "r²SCAN", "program": "our DFT code", "energy_above_hull_meV_per_atom": 49, "magnetic_order": "antiferromagnetic"}, "notes_on_the_results": {"notes": ["Within 1.5 eV of the Fermi level the density of states, per eV and atom and averaged over about 0.1 eV, is highest (1.14) at +1.10 eV. Within 1.5 eV of the Fermi level it is lowest (0.17) at the lower end of that range."]}, "run_times": {"this_property": ["Our DFT code, r²SCAN single point with density of states (32 atoms, 80 k-points, 441-point k-mesh for the density of states, spin-polarised): 19 min on 16 vCPUs (AMD EPYC)."]}}